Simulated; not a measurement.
{"formula": "YPaGe2O8", "space_group": "I-4m2", "property": "band gap", "method": {"name": "HSE06, without phonons or spin–orbit coupling, but for the values that name the coupling", "program": "our DFT code", "known_error": "In our three tests on gaps that end in an empty f level, HSE06 without spin–orbit coupling lay 0 to 1.1 eV above the measured optical gap."}, "notes": ["The change that spin–orbit coupling makes to the gap is from HSE06 made self-consistent with it.", "Coordinates of k are in the reciprocal axes of the conventional cell.", "The remaining notes are on the crystal's structure and ground state.", "Few compounds of Pa have been made, so a missing competing phase is likelier than usual."], "structure": {"cell": {"a": 7.022, "c": 6.416}, "sites": [["Y", "2a", 0, 0, 0], ["Pa", "2c", 0, 0.5, 0.25], ["Ge", "2b", 0, 0, 0.5], ["Ge", "2d", 0, 0.5, 0.75], ["O", "8i", 0.1881, 0, 0.6792], ["O", "8i", 0.3183, 0, 0.0632]], "relaxed_in": "r²SCAN", "starting_structure": "a calculated one from the Alexandria database"}, "values": {"band_gap_eV": 5.01, "gap_type": "direct", "valence_top_at": "zone-boundary point k = (0.5, 0, 0.5)", "conduction_bottom_at": "zone-boundary point k = (0.5, 0, 0.5)", "least_direct_gap_eV": 5.01, "band_gap_with_spin_orbit_eV": 4.68, "gap_type_with_spin_orbit": "indirect", "least_direct_gap_with_spin_orbit_eV": 4.74}, "ground_state": {"method": "r²SCAN", "program": "our DFT code", "energy_above_hull_meV_per_atom": 23, "band_gap_eV": 3.58, "band_gap_with_spin_orbit_eV": 3.25, "magnetic_order": "none"}, "repeats": [{"of": "relaxation and ground state", "report": ["VASP relaxed YPaGe₂O₈ again in r²SCAN, from our DFT code's structure but with its own starting spins, with VASP's own PAW files and energies of the elements. Our DFT code's values are in brackets.", "It has space group I-4m2, with a = 7.030 Å (7.022 Å), c = 6.426 Å (6.416 Å), and no atom shifted by more than 0.004 Å within the cell.", "Formation energy: −2.889 eV per atom (−2.896).", "Volume: 13.23 Å³ per atom (13.18).", "Gap in HSE06: 5.13 eV (5.01).", "Gap in r²SCAN: 3.60 eV (3.58).", "For the gap, VASP ran HSE06 on a coarse k-mesh. Its gap is corrected by the change in our DFT code's from that mesh to the ground state's, which is under 0.01 eV."], "run_times": {"this_calculation": ["The learned potential PET-OMat, finite-difference Hessian to precondition DFT's relaxation (12 atoms): 11 s on 4 vCPUs (AMD EPYC).", "Our DFT code, HSE06 single point with band energies (12 atoms, 3×3×3 k-mesh, bands at 2 k-points): 29 s on 16 vCPUs (Intel Xeon)."]}}], "notes_on_the_results": {"notes": ["The valence bands are as high at the zone-boundary point k = (1, 0, 0), to within 0.01 eV."]}, "run_times": {"this_property": ["Our DFT code, HSE06 single point with band energies, 2 runs (12 atoms): 12 s (32 k-points, bands at 1 k-point) and 16 s (3×3×3 k-mesh, bands at 3 k-points) on 16 vCPUs (AMD EPYC).", "Our DFT code, HSE06+SOC single point with band energies (12 atoms, 3×3×3 k-mesh, bands at 3 k-points): 2.9 min on 16 vCPUs (Intel Xeon).", "Together these used 53 vCPU-minutes."]}}